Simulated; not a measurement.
{"material": "amorphous Al₂Be₂O₅ on monolayer MoS₂", "family": "amorphous insulators on monolayer channels", "design": {"channel": "MoS2", "host": "Al", "guest": "Be", "share": 0.5, "nitrogen": 0}, "what": "one periodic stack of amorphous Al₂Be₂O₅ and monolayer MoS₂, with two interfaces", "formula": "Al32Be32Mo12H8O84S24", "method": "A stack is periodic, with one perfect trigonal prismatic sheet of 12 formula units between the two faces of a film of the insulator. The film was melted and quenched alone by the learned potential PET-MAD, with every mass set to 25 u, and four hydrogens on each face, which extra anions balance (two H₂O in an oxide). Restraints kept it within 21 Å, the anions apart, and each hydrogen on an anion near its face. That potential, with D3's dispersion, laid the sheet on the film and set the stack's height. Then r²SCAN+rVV10 relaxed its atoms for up to about eight steps at Γ, and r²SCAN at one other k-point lined up the sheet and the film's middle by the potentials at their atoms. The insulator's edges are medians over 6 cells of the glass alone, which PET-MAD quenched and r²SCAN relaxed. They are from PBE0 with 1/ε∞ of exact exchange, in one snapshot of PET-MAD's zero-point and 300 K vibrations. The sheet is cut from the 2H crystal, as r²SCAN+rVV10 relaxes that. Its edges are the free sheet's in HSE06, each moved as spin–orbit coupling moves r²SCAN's. The code is our DFT code, but for the crystal, the spin–orbit shifts and the glass's ε∞, which are VASP's.", "check_against_measurements": {"summary": "This method failed its check, against 20 barriers for holes by photoemission on MoS₂ and WS₂ of one or more layers. A change of insulator was 1.31 eV off (root mean square), where 0.5 was allowed and predicting no change gives 1.28. The values were 1.0 eV off, and the worst, one each of TiO₂ and ZnO, 2.5 eV. Three changes of channel on silica were 0.95 eV off, against 0.57. Six conduction edges by internal photoemission were from 0.4 eV too low to 1.4 eV too high. These figures are from before hydrogen was tethered to the anions in the melt. The channel's gap, which the barrier for electrons subtracts, is unchecked, as are the density, the permittivity and the bonds.", "properties": {}}, "caveats": ["The barriers rest on the dipoles of the film's faces, which the potential and the assumed amount of hydrogen set, and the standard errors leave that out. The potential feels no long-range field, and nothing keeps a film unpolarised. So a stack's barriers are for the film's middle, between faces whose own can differ by 2 eV. An insulator that is grown on a sheet may meet it quite differently, and its screening of the sheet's gap isn't included.", "A stack has a gap if r²SCAN gives it over 0.3 eV at its one k-point. The others are averaged in, and the mean is unsound if they are the majority.", "By our own rule, a cell is partly crystallised if its cations' strongest Bragg peak is over half a perfect crystal's. Glassy ones have 0.15 to 0.4 of it, and some lie between.", "The hybrid's gaps of these glasses can miss those of real films by about 2 eV either way. Silica's is 9.9 eV against a measured 8.9 (Afanas'ev and Stesmans, 2000).", "The quick quench leaves defects in some films, such as molecules of water, or silicon with under four anions."], "against_photoemission": "This very pair wasn't compared. In the check's Al₂O₃ on monolayer MoS₂, the insulator's conduction edge over the channel's valence edge is 0.31 eV above one group's measured value, and the barrier for holes is 0.61 eV below one group's measured value. In the check's Al₂O₃ on multilayer MoS₂, the barrier for holes is within 0.1 eV of the median of 2 series of measurements (whose values span 0.0 eV). In the check's Al₀.₅₇Hf₀.₄₃O₁.₇₂ on multilayer MoS₂, the barrier for holes is 0.18 eV below one group's measured value. In the check's Al₀.₇₁Hf₀.₂₉O₁.₆₅ on multilayer MoS₂, the barrier for holes is 0.25 eV below one group's measured value. This design may miss by another amount.", "this_stack": {"electron_barrier_ev": 2.741, "hole_barrier_ev": 2.843, "r2scan_gap_at_one_k_point_ev": 2.114}, "mean_of_all_stacks": {"electron_barrier_ev": 2.913, "hole_barrier_ev": 2.667, "percent_with_a_gap": 100.0}, "partly_crystallised": false, "strongest_bragg_peak_of_the_cations": 0.238, "closest_pair_across_without_hydrogen": {"atoms": "S–O", "angstrom": 3.06}, "hydrogens_on_no_anion": 0, "oxygens_with_two_or_more_hydrogens": 1, "quench_ps": 14.7, "structure_from_learned_potential": {"lattice_angstrom": [[11.0, 0.0, 0.0], [-5.5, 9.526, 0.0], [0.0, 0.0, 24.994]], "sites_fractional": [["Mo", 0.167, 0.6651, 0.0593], ["S", 0.8332, 0.3318, 0.9978], ["S", 0.8346, 0.3319, 0.1222], ["Mo", 0.3342, 0.9988, 0.06], ["S", 0.9991, 0.6639, 0.9977], ["S", 0.001, 0.6655, 0.122], ["Mo", 0.1669, 0.1661, 0.0601], ["S", 0.8337, 0.8314, 0.9971], ["S", 0.8329, 0.8311, 0.1212], ["Mo", 0.3346, 0.4989, 0.0591], ["S", 0.0012, 0.1655, 0.9973], ["S", 0.0001, 0.1655, 0.1219], ["Mo", 0.5009, 0.8321, 0.0595], ["S", 0.1672, 0.4983, 0.997], ["S", 0.167, 0.498, 0.1209], ["Mo", 0.5013, 0.3329, 0.06], ["S", 0.1662, 0.9992, 0.9986], ["S", 0.1669, 0.999, 0.122], ["Mo", 0.6672, 0.6652, 0.0595], ["S", 0.3344, 0.3317, 0.9974], ["S", 0.3341, 0.3332, 0.122], ["Mo", 0.8341, 0.9984, 0.0595], ["S", 0.5015, 0.6662, 0.9972], ["S", 0.5006, 0.666, 0.1216], ["Mo", 0.6683, 0.1653, 0.0602], ["S", 0.3343, 0.8328, 0.9973], ["S", 0.3338, 0.8317, 0.1217], ["Mo", 0.8339, 0.4982, 0.0603], ["S", 0.503, 0.1667, 0.9984], ["S", 0.501, 0.1655, 0.1223], ["Mo", 0.9995, 0.8311, 0.0598], ["S", 0.6684, 0.4993, 0.998], ["S", 0.6677, 0.4997, 0.1223], ["Mo", 1.0, 0.3313, 0.0593], ["S", 0.6675, 0.9992, 0.9975], ["S", 0.6672, 0.9978, 0.122], ["O", 0.7913, 0.5716, 0.7171], ["O", 0.7615, 0.8508, 0.4443], ["O", 0.3805, 0.2522, 0.6068], ["O", 0.1029, 0.8401, 0.8813], ["O", 0.0385, 0.7324, 0.3435], ["Al", 0.8252, 0.7309, 0.6775], ["O", 0.853, 0.383, 0.6671], ["Al", 0.5688, 0.5425, 0.8555], ["O", 0.3004, 0.2279, 0.8258], ["O", 0.2171, 0.8031, 0.733], ["Be", 0.5183, 0.2225, 0.4079], ["Be", 0.1884, 0.4619, 0.728], ["Al", 0.8817, 0.0174, 0.6193], ["O", 0.6262, 0.2951, 0.4598], ["O", 0.0258, 0.0421, 0.4578], ["O", 0.6112, 0.0057, 0.5945], ["Al", 0.2269, 0.583, 0.2978], ["O", 0.501, 0.1343, 0.7038], ["Al", 0.1819, 0.0392, 0.847], ["O", 0.4787, 0.7266, 0.5987], ["O", 0.0477, 0.0544, 0.7475], ["Be", 0.3249, 0.2024, 0.5507], ["Be", 0.1218, 0.9665, 0.643], ["O", 0.7637, 0.2397, 0.3307], ["O", 0.6471, 0.4107, 0.5476], ["O", 0.5897, 0.3804, 0.6638], ["O", 0.5525, 0.3992, 0.8881], ["O", 0.8674, 0.0952, 0.5599], ["Be", 0.6578, 0.0054, 0.6515], ["Al", 0.3783, 0.4526, 0.4672], ["O", 0.5862, 0.5825, 0.5807], ["Al", 0.1126, 0.8994, 0.7423], ["Be", 0.4717, 0.6211, 0.5513], ["O", 0.213, 0.0672, 0.5263], ["O", 0.1061, 0.7993, 0.4921], ["O", 0.2868, 0.7339, 0.8299], ["Al", 0.7849, 0.6063, 0.5512], ["O", 0.5727, 0.2248, 0.8104], ["O", 0.2642, 0.4422, 0.3114], ["Al", 0.5071, 0.8632, 0.5496], ["Al", 0.411, 0.2203, 0.6768], ["O", 0.5703, 0.2794, 0.3503], ["Be", 0.3929, 0.8887, 0.3101], ["O", 0.3335, 0.0936, 0.8933], ["Be", 0.6112, 0.7043, 0.6225], ["O", 0.325, 0.5025, 0.5287], ["Be", 0.7493, 0.4437, 0.6798], ["O", 0.2598, 0.4663, 0.7829], ["O", 0.8495, 0.6401, 0.6172], ["O", 0.112, 0.522, 0.3534], ["O", 0.5486, 0.0795, 0.4015], ["Al", 0.3697, 0.9554, 0.7011], ["Be", 0.0078, 0.5801, 0.3523], ["O", 0.7712, 0.8318, 0.6313], ["Be", 0.0147, 0.725, 0.6302], ["O", 0.323, 0.8138, 0.4338], ["O", 0.8681, 0.9218, 0.236], ["Al", 0.6196, 0.9212, 0.7634], ["Al", 0.1144, 0.182, 0.6972], ["Al", 0.2272, 0.146, 0.4608], ["Be", 0.1958, 0.6942, 0.6843], ["Be", 0.5944, 0.1472, 0.338], ["O", 0.8143, 0.9951, 0.3363], ["O", 0.3314, 0.5498, 0.416], ["O", 0.8444, 0.4527, 0.8073], ["Al", 0.723, 0.8405, 0.3758], ["Al", 0.8502, 0.1627, 0.3588], ["Be", 0.7544, 0.3751, 0.515], ["Be", 0.8762, 0.6688, 0.3461], ["Be", 0.7361, 0.3043, 0.7993], ["O", 0.2543, 0.0311, 0.6827], ["O", 0.3355, 0.8354, 0.5427], ["O", 0.5272, 0.6296, 0.6776], ["Be", 0.3057, 0.8657, 0.7914], ["O", 0.0763, 0.6287, 0.6418], ["Be", 0.5626, 0.1297, 0.7613], ["Al", 0.462, 0.2446, 0.8553], ["Be", 0.6219, 0.8671, 0.4608], ["O", 0.1845, 0.617, 0.237], ["O", 0.5325, 0.0189, 0.2937], ["Al", 0.3364, 0.356, 0.7777], ["Be", 0.9853, 0.4697, 0.6285], ["O", 0.4485, 0.5937, 0.8723], ["O", 0.5708, 0.8947, 0.6934], ["Be", 0.5605, 0.3874, 0.4898], ["Al", 0.3602, 0.9727, 0.404], ["O", 0.7755, 0.2438, 0.5237], ["Be", 0.2639, 0.8323, 0.5955], ["O", 0.3018, 0.2844, 0.7115], ["Al", 0.8437, 0.8331, 0.8047], ["O", 0.5155, 0.7361, 0.7782], ["O", 0.9736, 0.7751, 0.7876], ["O", 0.0562, 0.3098, 0.7111], ["O", 0.2638, 0.5997, 0.6962], ["O", 0.8753, 0.5352, 0.5131], ["Al", 0.8364, 0.5942, 0.7861], ["Be", 0.24, 0.7679, 0.4899], ["Al", 0.1901, 0.4052, 0.38], ["O", 0.236, 0.3023, 0.4301], ["Al", 0.3829, 0.7203, 0.3948], ["Be", 0.1439, 0.9099, 0.5349], ["O", 0.0855, 0.9845, 0.3179], ["O", 0.0602, 0.0772, 0.6377], ["Be", 0.9316, 0.2613, 0.5451], ["O", 0.137, 0.8666, 0.5956], ["Al", 0.543, 0.4111, 0.601], ["Be", 0.721, 0.0881, 0.5493], ["O", 0.6136, 0.9893, 0.4957], ["Be", 0.1402, 0.8888, 0.3309], ["O", 0.8169, 0.0977, 0.6661], ["O", 0.5639, 0.8219, 0.3992], ["O", 0.3929, 0.3047, 0.5023], ["O", 0.4734, 0.9591, 0.7729], ["O", 0.0428, 0.3057, 0.4965], ["Be", 0.7313, 0.363, 0.3442], ["Al", 0.9954, 0.1846, 0.4449], ["O", 0.5713, 0.535, 0.467], ["O", 0.8426, 0.5128, 0.353], ["Al", 0.5828, 0.6397, 0.7431], ["O", 0.7891, 0.9718, 0.7954], ["Be", 0.8978, 0.8923, 0.4766], ["O", 0.2401, 0.969, 0.7966], ["O", 0.1421, 0.6008, 0.4955], ["O", 0.7443, 0.6624, 0.8341], ["O", 0.2996, 0.9335, 0.3384], ["O", 0.3679, 0.7388, 0.3231], ["Be", 0.9581, 0.0591, 0.7952], ["Al", 0.8659, 0.2519, 0.7035], ["Al", 0.3702, 0.6288, 0.8204], ["Al", 0.149, 0.4676, 0.5292], ["O", 0.5539, 0.7467, 0.5068], ["O", 0.0281, 0.25, 0.376], ["O", 0.815, 0.1407, 0.429], ["O", 0.7414, 0.193, 0.7571], ["O", 0.8211, 0.7571, 0.5149], ["Be", 0.6702, 0.7004, 0.4834], ["Be", 0.024, 0.6366, 0.4976], ["Al", 0.9164, 0.9271, 0.3017], ["O", 1.0, 0.9963, 0.8429], ["O", 0.0117, 0.8312, 0.68], ["Al", 0.6735, 0.1517, 0.459], ["O", 0.8024, 0.7589, 0.3403], ["O", 0.7595, 0.7723, 0.7378], ["O", 0.5157, 0.4852, 0.7828], ["O", 0.3381, 0.8314, 0.6485], ["O", 0.026, 0.399, 0.5838], ["Al", 0.43, 0.7244, 0.6674], ["O", 0.3461, 0.1158, 0.4245], ["H", 0.3317, 0.4198, 0.2973], ["H", 0.9393, 0.9394, 0.2102], ["H", 0.1117, 0.5538, 0.2134], ["H", 0.6062, 0.0104, 0.2768], ["H", 0.3456, 0.027, 0.914], ["H", 0.045, 0.7938, 0.8488], ["H", 0.2225, 0.7135, 0.8592], ["H", 0.0389, 0.812, 0.9113]]}, "structure_after_r2scan": {"lattice_angstrom": [[11.0, 0.0, 0.0], [-5.5, 9.526, 0.0], [0.0, 0.0, 24.994]], "sites_fractional": [["Mo", 0.2134, 0.6171, 0.0594], ["S", 0.8802, 0.2839, 0.9966], ["S", 0.8795, 0.2833, 0.1217], ["Mo", 0.3803, 0.95, 0.0602], ["S", 0.0464, 0.6173, 0.9969], ["S", 0.0455, 0.6154, 0.1215], ["Mo", 0.2131, 0.1176, 0.0608], ["S", 0.8801, 0.7837, 0.9974], ["S", 0.8794, 0.7839, 0.1219], ["Mo", 0.3801, 0.4508, 0.0598], ["S", 0.0478, 0.1174, 0.9972], ["S", 0.0453, 0.1175, 0.1225], ["Mo", 0.5469, 0.7838, 0.0592], ["S", 0.2138, 0.4506, 0.9969], ["S", 0.2128, 0.4507, 0.122], ["Mo", 0.5462, 0.2841, 0.0597], ["S", 0.2127, 0.9502, 0.9993], ["S", 0.2135, 0.9499, 0.1231], ["Mo", 0.7128, 0.6162, 0.0596], ["S", 0.3786, 0.2838, 0.998], ["S", 0.3804, 0.2848, 0.1228], ["Mo", 0.8799, 0.9513, 0.0595], ["S", 0.5469, 0.6163, 0.997], ["S", 0.547, 0.6178, 0.1222], ["Mo", 0.7132, 0.117, 0.059], ["S", 0.3799, 0.784, 0.9969], ["S", 0.3804, 0.783, 0.1221], ["Mo", 0.879, 0.4498, 0.0592], ["S", 0.5456, 0.1172, 0.997], ["S", 0.5474, 0.1174, 0.122], ["Mo", 0.0463, 0.7832, 0.0603], ["S", 0.7124, 0.4498, 0.9969], ["S", 0.7132, 0.4501, 0.1222], ["Mo", 0.0467, 0.2839, 0.0594], ["S", 0.7136, 0.9504, 0.9965], ["S", 0.7126, 0.9511, 0.1215], ["O", 0.7824, 0.5845, 0.7175], ["O", 0.7527, 0.865, 0.4448], ["O", 0.3717, 0.2644, 0.6068], ["O", 0.0905, 0.8538, 0.8825], ["O", 0.028, 0.7441, 0.3534], ["Al", 0.8159, 0.7441, 0.6782], ["O", 0.847, 0.399, 0.6667], ["Al", 0.5601, 0.5576, 0.8569], ["O", 0.293, 0.2428, 0.8263], ["O", 0.2084, 0.8165, 0.7333], ["Be", 0.5085, 0.2323, 0.4065], ["Be", 0.1796, 0.4754, 0.7283], ["Al", 0.8723, 0.0305, 0.6195], ["O", 0.6156, 0.3057, 0.4588], ["O", 0.0171, 0.0541, 0.4579], ["O", 0.6014, 0.0186, 0.5946], ["Al", 0.2165, 0.5925, 0.2983], ["O", 0.4914, 0.1478, 0.705], ["Al", 0.1741, 0.0547, 0.847], ["O", 0.4698, 0.7391, 0.5992], ["O", 0.0382, 0.0687, 0.7478], ["Be", 0.3162, 0.2149, 0.5507], ["Be", 0.1126, 0.9799, 0.6433], ["O", 0.7536, 0.247, 0.3298], ["O", 0.6379, 0.4225, 0.5471], ["O", 0.5823, 0.3926, 0.6634], ["O", 0.544, 0.4148, 0.8898], ["O", 0.8578, 0.1075, 0.5599], ["Be", 0.6477, 0.0193, 0.652], ["Al", 0.3693, 0.465, 0.4666], ["O", 0.577, 0.5946, 0.5808], ["Al", 0.1035, 0.9123, 0.7427], ["Be", 0.4621, 0.6329, 0.5516], ["O", 0.2054, 0.0793, 0.526], ["O", 0.0974, 0.8112, 0.4924], ["O", 0.2774, 0.7474, 0.8305], ["Al", 0.7767, 0.6187, 0.551], ["O", 0.5652, 0.2398, 0.8117], ["O", 0.2536, 0.452, 0.3114], ["Al", 0.4971, 0.8753, 0.55], ["Al", 0.4028, 0.234, 0.677], ["O", 0.5611, 0.2886, 0.3488], ["Be", 0.3793, 0.8974, 0.3089], ["O", 0.326, 0.1078, 0.8935], ["Be", 0.6027, 0.7169, 0.6226], ["O", 0.3159, 0.5145, 0.5285], ["Be", 0.742, 0.4576, 0.6798], ["O", 0.2506, 0.4791, 0.7833], ["O", 0.8409, 0.653, 0.6172], ["O", 0.1018, 0.5322, 0.3541], ["O", 0.5362, 0.0893, 0.4008], ["Al", 0.3602, 0.9694, 0.7014], ["Be", 0.9981, 0.5905, 0.3561], ["O", 0.7622, 0.8448, 0.6318], ["Be", 0.0056, 0.7387, 0.6301], ["O", 0.3139, 0.826, 0.4337], ["O", 0.8105, 0.895, 0.2357], ["Al", 0.6089, 0.932, 0.7642], ["Al", 0.1059, 0.1954, 0.6975], ["Al", 0.2189, 0.1587, 0.4608], ["Be", 0.1886, 0.7089, 0.6843], ["Be", 0.5844, 0.1559, 0.3369], ["O", 0.806, 0.0027, 0.3352], ["O", 0.3227, 0.5612, 0.4157], ["O", 0.837, 0.4692, 0.8091], ["Al", 0.713, 0.8512, 0.3763], ["Al", 0.8411, 0.1704, 0.3577], ["Be", 0.7456, 0.3871, 0.5147], ["Be", 0.8651, 0.677, 0.3506], ["Be", 0.7289, 0.3208, 0.7998], ["O", 0.2447, 0.0442, 0.683], ["O", 0.3241, 0.8445, 0.5434], ["O", 0.5197, 0.6428, 0.6781], ["Be", 0.2977, 0.8796, 0.792], ["O", 0.0709, 0.6447, 0.6405], ["Be", 0.5555, 0.1447, 0.7624], ["Al", 0.4547, 0.2602, 0.8565], ["Be", 0.6119, 0.8792, 0.4609], ["O", 0.1755, 0.6292, 0.2375], ["O", 0.5205, 0.027, 0.2931], ["Al", 0.328, 0.3698, 0.778], ["Be", 0.9785, 0.4844, 0.628], ["O", 0.4394, 0.6085, 0.8731], ["O", 0.5623, 0.908, 0.694], ["Be", 0.5514, 0.3991, 0.4891], ["Al", 0.3469, 0.9823, 0.4027], ["O", 0.7654, 0.2555, 0.5234], ["Be", 0.2511, 0.8401, 0.5963], ["O", 0.2936, 0.2979, 0.7118], ["Al", 0.8352, 0.8483, 0.8052], ["O", 0.5045, 0.7474, 0.7784], ["O", 0.9641, 0.7894, 0.788], ["O", 0.0481, 0.3238, 0.711], ["O", 0.2553, 0.6132, 0.6964], ["O", 0.866, 0.5474, 0.5122], ["Al", 0.827, 0.6088, 0.7868], ["Be", 0.2306, 0.7791, 0.4897], ["Al", 0.1806, 0.4153, 0.3799], ["O", 0.2261, 0.3137, 0.4303], ["Al", 0.3734, 0.7316, 0.3949], ["Be", 0.1359, 0.9223, 0.535], ["O", 0.0613, 0.9715, 0.3048], ["O", 0.0506, 0.09, 0.6381], ["Be", 0.922, 0.2735, 0.5447], ["O", 0.1277, 0.8803, 0.5959], ["Al", 0.5344, 0.4231, 0.6008], ["Be", 0.7112, 0.0999, 0.5491], ["O", 0.6029, 0.001, 0.4957], ["Be", 0.1237, 0.8918, 0.329], ["O", 0.8076, 0.1119, 0.666], ["O", 0.5543, 0.8334, 0.3995], ["O", 0.384, 0.3163, 0.5018], ["O", 0.4667, 0.9739, 0.7743], ["O", 0.0321, 0.3175, 0.4959], ["Be", 0.7219, 0.3712, 0.3428], ["Al", 0.9852, 0.1958, 0.4446], ["O", 0.5625, 0.5477, 0.4666], ["O", 0.8328, 0.5207, 0.3526], ["Al", 0.5743, 0.6528, 0.7437], ["O", 0.7793, 0.9858, 0.7956], ["Be", 0.8888, 0.9047, 0.4769], ["O", 0.2306, 0.9822, 0.7971], ["O", 0.1324, 0.6116, 0.4942], ["O", 0.7351, 0.6775, 0.835], ["O", 0.2852, 0.9425, 0.3369], ["O", 0.3562, 0.7492, 0.3237], ["Be", 0.9486, 0.0741, 0.7956], ["Al", 0.8582, 0.2668, 0.7032], ["Al", 0.36, 0.6416, 0.8211], ["Al", 0.1399, 0.4794, 0.5284], ["O", 0.5451, 0.7591, 0.5072], ["O", 0.0185, 0.2596, 0.3756], ["O", 0.8042, 0.1505, 0.4281], ["O", 0.7348, 0.2129, 0.7569], ["O", 0.8119, 0.7691, 0.5148], ["Be", 0.6607, 0.7126, 0.4836], ["Be", 0.0149, 0.6482, 0.4963], ["Al", 0.8901, 0.9198, 0.297], ["O", 0.9913, 0.0112, 0.8429], ["O", 0.0025, 0.8439, 0.6804], ["Al", 0.6626, 0.162, 0.4582], ["O", 0.787, 0.7624, 0.3424], ["O", 0.7505, 0.7854, 0.7386], ["O", 0.5072, 0.4989, 0.7837], ["O", 0.33, 0.8452, 0.649], ["O", 0.0175, 0.4121, 0.5832], ["Al", 0.4221, 0.7375, 0.668], ["O", 0.334, 0.1262, 0.4229], ["H", 0.321, 0.4303, 0.2965], ["H", 0.8418, 0.8611, 0.2064], ["H", 0.1003, 0.5699, 0.2141], ["H", 0.5925, 0.0168, 0.2754], ["H", 0.3346, 0.0385, 0.9139], ["H", 0.0346, 0.8089, 0.8494], ["H", 0.2061, 0.7211, 0.8576], ["H", 0.0223, 0.8264, 0.9112]]}, "definitions": "The barrier for holes is the channel's valence edge less the insulator's, and that for electrons is the insulator's conduction edge less the channel's. By our own rule, the glass's valence edge passes over one filled level for every 20 anions, which in oxides usually puts it 0.2 to 0.7 eV under the highest, and with nitrogen can put it further. Its conduction edge passes over up to as many empty levels that are spread over fewer than ten atoms.", "run_times": ["r²SCAN and HSE06 on the channel in our DFT code, 2 runs (3 to 12 atoms): 8 to 30 s each on 16 vCPUs (AMD EPYC, Intel Xeon).", "melt, quench and vibrations of the glass with PET-MAD, 6 runs (135 atoms): 2,128 to 3,064 s each on 4 vCPUs (AMD EPYC).", "r²SCAN relaxation of the glass in our DFT code, 6 runs (135 atoms): 170 to 282 s each on 16 vCPUs (AMD EPYC, Intel Xeon).", "levels of the glass in our DFT code, once with HSE06 and twice with dielectric-dependent PBE0, 6 runs (135 atoms): 142 to 281 s each on 16 vCPUs (AMD EPYC, Intel Xeon).", "melt and quench of the film with PET-MAD, 16 runs (156 atoms): 2,187 to 2,995 s each on 4 vCPUs (AMD EPYC).", "relaxation of the sheet on the film with PET-MAD and D3, 16 runs (192 atoms): 535 to 878 s each on 4 vCPUs (AMD EPYC).", "r²SCAN+rVV10 relaxation of the stack in our DFT code, 16 runs (192 atoms): 55 to 105 s each on 16 vCPUs (AMD EPYC, Intel Xeon)."]}